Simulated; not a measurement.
{"formula": "BaCdOS", "space_group": "P6_3mc", "property": "relaxed structure and formation energy", "method": {"name": "r²SCAN", "program": "dft", "known_error": "On compounds other than oxides and halides in our tests, it missed measured formation enthalpies by 0.06 eV per atom and volumes by 1.6% on average. Its competing phases and elements may have used any of our builds. Put on one zero, their energies agreed within 0.13 meV per atom in nine of ten, but about one magnetic run in fifty ended in another state."}, "notes": ["A learned potential took the relaxation's first steps, and DFT finished it. No distortion of lower symmetry was looked for, except any that an order of spins or orbitals brings, so the crystal may be unstable against one.", "The hull is built from a list of measured and predicted phases of these elements, in the same method. Most of those were relaxed by a learned potential and then loosely by DFT, which in a few left the potential's cell as it was.", "Our list of phases has no other structure of this formula, so none was compared.", "The gap of an oxide of Zn, Cd, In or tetravalent Sn in r²SCAN is often half the real one."], "structure": {"cell": {"a": 4.215, "c": 12.425}, "sites": [["Ba", "2b", "1/3", "2/3", 0], ["Cd", "2a", 0, 0, 0.2328], ["O", "2a", 0, 0, 0.0618], ["S", "2b", "1/3", "2/3", 0.3058]], "relaxed_in": "r²SCAN", "before_relaxation": {"source": "a calculated one, made by putting other elements into a structure from the Materials Project or the Crystallography Open Database and relaxing it with the learned potential PET-OMat", "space_group": "P6_3mc", "cell": {"a": 4.243, "c": 12.768}, "sites": [["Ba", "2b", "1/3", "2/3", 0], ["Cd", "2a", 0, 0, 0.2331], ["O", "2a", 0, 0, 0.064], ["S", "2b", "1/3", "2/3", 0.3077]]}}, "values": {"formation_energy_eV_per_atom": -1.896, "energy_above_hull_meV_per_atom": 0, "cohesive_energy_eV_per_atom": 4.12, "band_gap_eV": 2.4, "gap_is_direct": true, "least_direct_gap_eV": 2.4, "density_g_per_cm3": 5.17, "volume_Å3_per_atom": 23.9, "magnetic_order": "none", "dimensions_of_bonding": 3, "is_polar": true, "nearest_neighbours_Å": {"Cd–O": 2.12, "Ba–O": 2.55, "Cd–S": 2.6}, "neighbours": {"Ba": "3 O at 2.55 Å and 3 S at 3.43 Å [1 more S at 3.80 Å]", "Cd": "1 O at 2.12 Å and 3 S at 2.60 Å [CdOS₃ tetrahedron]", "O": "1 Cd at 2.12 Å and 3 Ba at 2.55 Å", "S": "3 Cd at 2.60 Å and 3 Ba at 3.43 Å"}, "shortest_distances_of_other_pairs_Å": {"Ba–Cd": 3.78}, "lowest_mixture_of_other_formulas": [{"formula": "Ba2CdS3", "space_group": "Pnma", "share_of_atoms": 0.5, "formation_energy_eV_per_atom": -1.914, "structure_is_from": "the Materials Project"}, {"formula": "BaCdO2", "space_group": "Pnma", "share_of_atoms": 0.333, "formation_energy_eV_per_atom": -2.054, "structure_is_from": "the Materials Project"}, {"formula": "CdO", "space_group": "Fm-3m", "share_of_atoms": 0.167, "formation_energy_eV_per_atom": -1.257, "structure_is_from": "the Materials Project"}], "energy_above_that_mixture_meV_per_atom": -45}, "notes_on_the_results": {"notes": ["Through its 3 O and 3 S, Ba shares edges with 6 Ba and 3 Cd, and corners with 6 Cd. Through its 1 O and 3 S, Cd shares edges with 3 Ba, and corners with 6 Ba and 6 Cd (Cd–S–Cd 108°).", "The formation energy is relative to bcc Ba, hcp Cd, O₂ molecules and orthorhombic S₈.", "The relaxed crystal is itself among the listed phases, one from OQMD.", "No moments survive from a start with parallel spins.", "The band gap is direct, at Γ."]}, "run_times": {"relaxation_and_ground_state": ["The learned potential PET-MAD, first guess at the structure, which DFT may not use (8 atoms): 10 s on 4 vCPUs (Intel Xeon).", "r²SCAN single point, 2 runs (8 atoms): 12 s (243 k-points) and 21 s (72 k-points, spin-polarised) on 4 vCPUs (Intel Xeon).", "r²SCAN relaxation (8 atoms, 72 k-points, 5 steps): 25 s on 4 vCPUs (Intel Xeon).", "r²SCAN single point with band energies, 2 runs (8 atoms, 72 k-points): 9 s (bands at 7 k-points) and 25 s (bands at 48 k-points) on 4 vCPUs (Intel Xeon).", "Together these used 6.8 vCPU-minutes."]}}